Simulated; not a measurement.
{"formula": "YNiGa", "space_group": "Pnma", "property": "phonon-limited electrical resistivity", "method": {"name": "Harmonic phonons and their coupling to the electrons by linear response in r²SCAN, without spin–orbit coupling, and then the Boltzmann equation, whose result our own script scales to the converged plasma energy", "program": "dft", "known_error": "In our tests it gave 0.35 to 1.6 times the measured resistivities of 37 compounds, and typically 0.85 times."}, "notes": ["The mesh of phonons stands for a supercell 11 Å wide. The electrons' smearing of 0.4 eV, with which the phonons were calculated, can hide a weak charge-density wave. For the sums over the Fermi surface, the phonons and their coupling were interpolated onto a much denser mesh.", "The resistivity that is given without an axis is the inverse of the conductivity's mean over directions, the mean free path is a mean too, and the plasma energy a root mean square.", "The mean free path isn't scaled to the converged plasma energy, and its convergence with the mesh for the Fermi surface wasn't checked. With an eighth of the points on the mesh for the Fermi surface, the resistivity comes out within 1%, and the wire's differs by under 1%. The full mesh's density of states is within 3% of the converged one. The phonons' own mesh wasn't refined. At q = (0, 0, 0.5), q = (0, 0.5, 0.5), q = (0.5, 0, 0.5) and q = (0.5, 0.5, 0.5) in the reciprocal axes of the cell that is given, where a distortion would double the primitive cell, the phonons are merely interpolated, so an instability there could be missed.", "In our tests on 20 superconductors, λ in r²SCAN was typically 1.5 times the value inferred from experiment."], "caution": "The crystal's structure or ground state is in some doubt; see the notes after the results.", "structure": {"cell": {"a": 6.901, "b": 4.292, "c": 7.221}, "sites": [["Y", "4c", 0.0163, 0.25, 0.199], ["Ni", "4c", 0.298, 0.25, 0.9108], ["Ga", "4c", 0.182, 0.25, 0.582]], "relaxed_in": "r²SCAN", "starting_structure": "a calculated one from the Materials Project"}, "values": {"resistivity_300K_microohm_cm": 49, "resistivity_by_axis_300K_microohm_cm": {"a": 45, "b": 39, "c": 73}, "resistivity_rise_300K_percent_per_K": 0.35, "resistivity_77K_microohm_cm": 9.2, "resistivity_of_8nm_wire_along_best_of_three_axes_300K_microohm_cm": 51, "current_weighted_mean_free_path_300K_nm": 3.7, "drude_lifetime_300K_fs": 8.1, "electronic_thermal_conductivity_by_wiedemann_franz_300K_W_per_m_K": 15, "plasma_energy_eV": 3.5, "plasma_energy_by_axis_eV": {"a": 3.6, "b": 4.0, "c": 2.9}, "root_mean_square_fermi_speed_1e6_m_per_s": 0.38, "states_of_both_spins_at_fermi_level_per_eV_per_atom": 0.59, "electron_phonon_coupling_lambda": 0.51, "transport_electron_phonon_coupling": 0.51, "phonon_energy_below_which_half_of_the_transport_coupling_lies_meV": 13, "phonon_energy_below_which_half_of_the_resistivity_at_77K_lies_meV": 11}, "ground_state": {"method": "r²SCAN", "program": "dft", "energy_above_hull_meV_per_atom": 0, "magnetic_order": "none"}, "notes_on_the_results": {"notes": ["In μΩ cm, the resistivity is 1207 times the transport coupling, λ_tr, over the square of the plasma energy in eV, times 0.97 for how fully 300 K excites the phonons, and times 1.00 for the rest: the current favours the states that scatter least, and the bands change within kT of the Fermi level. The rise with temperature and the value at 77 K are by Ziman's formula, which at 77 K lay 10 to 80% above the full Boltzmann equation in our tests.", "The wire is a square one along b, the best of three directions at right angles, whose walls scatter every electron diffusely. Wires in other directions may differ: in our two tests on cubic metals, they gave up to 7% more in NiAl, and about twice as much in ReO₃.", "The remaining notes are on the crystal's structure and ground state.", "Learned potentials relaxed some other structures of this formula and put them higher, and DFT didn't calculate them, so one may still be lower."]}, "run_times": {"this_property": ["r²SCAN single point, 2 runs (12 atoms): 10 s (48 k-points) and 38 s (400 k-points) on 4 vCPUs (AMD EPYC).", "r²SCAN relaxation (12 atoms, 180 k-points, 5 steps): 14 s on 16 vCPUs (AMD EPYC).", "r²SCAN DFPT electron–phonon coupling with its ground state, Boltzmann resistivity and Eliashberg equations (12 atoms, 216 k-points, 8-point q-mesh, 4,096-point fine k- and q-mesh): 82 min on 60 vCPUs (Intel Xeon).", "Together these used 83 vCPU-hours."]}}